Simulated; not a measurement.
{"formula": "CaMg3SiN4", "space_group": "I4_1/a", "property": "large polarons", "method": {"name": "r²SCAN, by Fröhlich's model and Feynman's solution of it, from the band masses, the Born charges and the vibrations at Γ", "program": "dft", "known_error": "In our tests on six simple semiconductors and halides, the electrons' coupling lay within 20% of the value that follows from measurements in five (listed by Devreese, arXiv:cond-mat/0004497) and was half of it in CuCl (whose measured phonon we took from memory), and holes, edges of d or f bands and compounds of Pb, Bi or Po weren't tested."}, "notes": ["Masses are in electron masses, at the polar phonons' energy from each band edge, and α is the Fröhlich coupling. The model leaves out short-range forces, which can trap a carrier whatever its α.", "Here k is in the reciprocal vectors of the cell that is given.", "The remaining notes are on the crystal's structure and ground state.", "The gap in r²SCAN is typically 20 to 30% too narrow, by our tests."], "structure": {"origin_choice": 2, "cell": {"a": 11.376, "c": 13.413}, "sites": [["Ca", "16f", 0.2255, 0.0148, 0.4037], ["Mg", "16f", 0.0067, 0.3841, 0.3221], ["Mg", "16f", 0.0155, 0.0886, 0.0605], ["Mg", "16f", 0.0294, 0.094, 0.5612], ["Si", "16f", 0.0399, 0.0693, 0.8032], ["N", "16f", 0.0398, 0.3992, 0.9137], ["N", "16f", 0.0539, 0.4289, 0.699], ["N", "16f", 0.0877, 0.4226, 0.1843], ["N", "16f", 0.0992, 0.42, 0.4537]], "relaxed_in": "r²SCAN", "starting_structure": "a measured one from the Crystallography Open Database"}, "values": {"electron_frohlich_coupling": 1.36, "electron_polaron_binding_meV": 87, "electron_polaron_mass_m_e": 0.48, "hole_frohlich_coupling": null, "hole_polaron_binding_meV": null, "hole_polaron_mass_m_e": null, "mean_longitudinal_polar_phonon_meV": 62}, "ground_state": {"method": "r²SCAN", "program": "dft", "energy_above_hull_meV_per_atom": 0, "magnetic_order": "none"}, "notes_on_the_results": {"notes": ["ε∞ is 4.61 and ε₀ is 14.2, and 1/ε∞ − 1/ε₀, as a mean over directions, is 0.147. The longitudinal polar modes that screen most lie between 26 and 112 meV. One mean stands for them only roughly.", "Electrons, at Γ: the conductivity mass is 0.37, and α uses ⟨√m⟩² = 0.36. Summed over the polar modes, α is 1.36, and with a mean phonon of 62 meV the length √(ħ/2mω) is 13.0 Å. The polaron is bound by 86.6 meV, and its mass is 0.48.", "Holes, at a point near k = (0.75, 0.17, 0.08): the conductivity mass is 4.2, and α uses ⟨√m⟩² = 6.4. Summed over the polar modes, α is 5.69, and with a mean phonon of 63 meV the length √(ħ/2mω) is 3.1 Å. The polaron is bound by 395 meV, and its mass is 28. With the band's anisotropy, the coupling adds to the polaron's mass, to first order, as α = 6.37 would in a round band. By direction and band, the masses run from about 3.2 to 24 or more, so one mass stands for them only roughly. The polaron's binding and mass are unsure, since so strongly coupled a carrier may well trap itself and hop, which a large polaron's model doesn't describe. None of these numbers for the holes counts as a value, since in some directions their band turns back short of the energy at which its mass is fitted, so that the fitted masses jump from one direction to the next.", "Each band within 0.12 eV of an edge is calculated out to 0.4 Å⁻¹ from it, and interpolated smoothly between the calculated directions. The conductivity mass is from the carriers' mean squared speed in those bands, by Boltzmann's weights. Their kT is set to two fifths of the phonons' energy, so that a parabolic band's current would be carried at that energy.", "For the coupling and the range of masses, a band is taken as a parabola in each direction, which understates α and the polaron's mass where it flattens further out. Where it doesn't reach the phonons' energy, the parabola is fitted where it comes nearest to that, and is rough. In the coupling, a split-off band counts by its Boltzmann factor at 300 K, or is left out if it's over 0.04 eV away and flat in some direction. A polaron's mass is the conductivity mass times the factor that Feynman's whole solution gives for the ellipsoid that best fits its band."]}, "run_times": {"this_property": ["r²SCAN DFPT Γ-point phonons, permittivity and Born charges with their ground state (72 atoms, 16 k-points, further k-points of its own for the field's response): 6.1 min on 16 vCPUs (AMD EPYC).", "r²SCAN single point with band energies, 3 runs (72 atoms, 16 k-points): from 17 s (bands at 1 k-point) to 3.9 min (bands at 393 k-points) on 16 vCPUs, summing to 6.0 min.", "Together these used 3.2 vCPU-hours."]}}